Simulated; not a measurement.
{"formula": "YOF", "space_group": "P2_1/c", "property": "Seebeck coefficient against doping and temperature", "of": {"carriers": "electrons"}, "method": {"name": "Boltzmann equation at a constant relaxation time, on HSE06's bands with spin–orbit coupling, as our own script fitted them to its levels and r²SCAN's", "program": "The DFT code and BoltzTraP2 26.3.1"}, "notes": ["BoltzTraP2 interpolated the bands from 372 k-points that symmetry leaves distinct, and misses further points near the edges by about 2 meV.", "Each mass is that of one parabolic band with as many electrons and the same conductivity or Seebeck coefficient.", "The values without an axis are for grains of all orientations side by side. In so low a symmetry the axes are the conductivity's principal ones, which are found anew at each doping and temperature.", "While one sign of carrier conducts, the coefficient depends on how the relaxation time changes with energy, and not on its length. The second set of values has scattering in proportion to the density of states, which in doped crystals missed measurements by more, nearly always falling short, and sometimes had the wrong sign.", "Doping only moves the Fermi level in the static crystal's bands, which is crude at 10²¹ per cm³. Phonon drag and polarons are left out, and whether the crystal can be so doped or so heated isn't calculated.", "The remaining notes are on the crystal's structure and ground state.", "The gap in r²SCAN is typically 20 to 30% too narrow, by our tests."], "caution": "Some of these results are doubtful; see the notes after them.", "structure": {"cell": {"a": 5.607, "b": 5.502, "c": 5.596, "beta": 99.7}, "sites": [["Y", "4e", 0.1953, 0.0245, 0.2863], ["O", "4e", 0.036, 0.7478, 0.51], ["F", "4e", 0.4468, 0.1868, 0.6422]], "relaxed_in": "r²SCAN", "starting_structure": "a calculated one from the Alexandria database"}, "values": {"net_doping_per_cm3": [1e+18, 1e+19, 1e+20, 1e+21], "seebeck_coefficient_microvolt_per_K": {"300 K": [-411, -220, -74, -23], "600 K": [-503, -308, -133, -53], "900 K": [-567, -370, -188, -90]}, "seebeck_coefficient_with_scattering_by_density_of_states_microvolt_per_K": {"300 K": [-360, -175, -49, 109], "600 K": [-453, -259, -93, 63], "900 K": [-509, -313, -131, 24]}, "seebeck_coefficient_by_axis_microvolt_per_K": {"best conducting": {"300 K": [-410, -220, -74, -34], "600 K": [-506, -310, -137, -70], "900 K": [-572, -375, -195, -112]}, "second": {"300 K": [-411, -220, -75, -21], "600 K": [-502, -306, -128, -45], "900 K": [-560, -363, -178, -73]}, "third": {"300 K": [-411, -220, -72, -7], "600 K": [-502, -307, -132, -36], "900 K": [-569, -372, -192, -74]}}, "conductivity_over_relaxation_time_1e18_per_ohm_m_s": {"300 K": [0.052, 0.52, 5.0, 25], "600 K": [0.051, 0.5, 4.9, 23], "900 K": [0.044, 0.44, 4.0, 20]}, "conductivity_over_relaxation_time_by_axis_1e18_per_ohm_m_s": {"best conducting": {"300 K": [0.055, 0.55, 5.3, 33], "600 K": [0.053, 0.53, 5.2, 29], "900 K": [0.048, 0.47, 4.4, 25]}, "second": {"300 K": [0.055, 0.55, 5.3, 23], "600 K": [0.053, 0.53, 5.1, 20], "900 K": [0.046, 0.45, 4.1, 18]}, "third": {"300 K": [0.047, 0.47, 4.5, 20], "600 K": [0.045, 0.45, 4.3, 20], "900 K": [0.04, 0.39, 3.6, 18]}}, "fermi_level_above_the_conduction_band_bottom_eV": {"300 K": [-0.06, 0.01, 0.14, 0.46], "600 K": [-0.17, -0.05, 0.12, 0.41], "900 K": [-0.32, -0.13, 0.08, 0.35]}, "conductivity_mass_in_electron_masses": {"300 K": [0.54, 0.54, 0.56, 1.1], "600 K": [0.56, 0.56, 0.58, 1.2], "900 K": [0.64, 0.64, 0.7, 1.4]}, "seebeck_mass_in_electron_masses": {"300 K": [0.53, 0.53, 0.55, 0.76], "600 K": [0.54, 0.54, 0.55, 0.9], "900 K": [0.59, 0.59, 0.62, 1.1]}, "highest_power_factor_over_relaxation_time_1e10_W_per_m_K2_s": {"300 K": 3.0, "600 K": 8.5, "900 K": 16}, "doping_at_that_power_factor_per_cm3": {"300 K": 4e+19, "600 K": 1e+20, "900 K": 1e+21}, "seebeck_coefficient_at_that_power_factor_microvolt_per_K": {"300 K": -129, "600 K": -133, "900 K": -90}, "with_a_coefficient_of_at_least_100_microvolt_per_K": {"highest_power_factor_over_relaxation_time_1e10_W_per_m_K2_s": {"900 K": 16}, "doping_at_that_power_factor_per_cm3": {"900 K": 3e+20}, "seebeck_coefficient_at_that_power_factor_microvolt_per_K": {"900 K": -131}}, "gap_of_these_bands_eV": 6.66}, "ground_state": {"method": "r²SCAN", "program": "dft", "energy_above_hull_meV_per_atom": 6, "magnetic_order": "none"}, "notes_on_the_results": {"notes": ["The bands are r²SCAN's, corrected by a fit to HSE06's own levels at 44 k-points. Near the edges the fit misses a point that is left out of it by about 2 meV, on average.", "The bands have a gap of 6.66 eV, against a gap of 5.61 eV in r²SCAN with spin–orbit coupling.", "Within 0.3 eV of their bottom, the conduction bands have minima at Γ (one valley).", "The highest power factor is sought among the dopings of 10¹⁷ to 10²¹ per cm³ that give the coefficient the carriers' own sign, and leave the Fermi level within 0.5 eV of the gap. At 900 K it is still rising at one of those limits. At 900 K its coefficient is under 100 μV/K in size, so the carriers' own conduction of heat would leave a poor thermoelectric.", "The remaining notes are on the crystal's structure and ground state.", "The crystal lies 6 meV per atom above another structure of this formula, a measured one (COD 2106385) in space group R-3m."], "on_the_method": {"known_error": "In our only tests with gaps over 1 eV in r²SCAN, on three oxides and TiCoSb, whose gaps reach 2.2 eV, it fell short of all 14 measured coefficients, typically by a third."}}, "run_times": {"this_property": ["r²SCAN+SOC single point with band energies, 7 runs (12 atoms, 60 k-points): from 7 s (bands at 10 k-points) to 21 s (bands at 100 k-points) on 16 vCPUs (AMD EPYC), summing to 1.9 min.", "Gaussian-process model of a hybrid's correction to the bands, 3 runs: 2 s each on 4 vCPUs (AMD EPYC), summing to 6 s.", "HSE06+SOC single point with band energies, 2 runs (12 atoms, 3×3×3 k-mesh, light settings): 83 s (bands at 15 k-points) and 85 s (bands at 19 k-points) on 16 vCPUs (AMD EPYC).", "BoltzTraP2, band interpolation and Boltzmann transport (12 atoms, 10 bands, 372 irreducible k-points): 8 s on 4 vCPUs (AMD EPYC).", "BoltzTraP2, band interpolation and search for valleys (12 atoms, 10 bands, 372 irreducible k-points): 5 s on 4 vCPUs (AMD EPYC).", "Together these used 76 vCPU-minutes."]}}